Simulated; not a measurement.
{"formula": "Na3NiRh3S8", "space_group": "R-3m", "property": "electric field gradients and quadrupole couplings", "method": {"name": "r²SCAN", "program": "our DFT code", "known_error": "In our tests on 74 crystals, 83 quadrupole couplings of various elements lay typically 10% from the measured ones, and within 25% four times in five, though small ones can be far off."}, "notes": ["The gradients are for atoms at rest. Vzz is the tensor's principal value of largest size. A coupling is the size of eQVzz/h, for the isotope's tabulated quadrupole moment Q (Stone, IAEA, INDC(NDS)-0833, 2021). A site's number counts its element's sites in the structure's order.", "The gradient at Ni is less sure than the known error says. In our repeats of gradients over 0.3 × 10²¹ V/m² that passed our other checks, our DFT code's and VASP's sizes differed by over a quarter at 17 of 48 sites of Ni and 12 of 44 of Ir, against 4% of all others."], "caution": "Some of these results are doubtful; see the notes after them.", "structure": {"cell": {"a": 7.063, "c": 19.267}, "sites": [["Na", "9d", 0.5, 0, 0.5], ["Ni", "3a", 0, 0, 0], ["Rh", "9e", 0.5, 0, 0], ["S", "6c", 0, 0, 0.2694], ["S", "18h", 0.1614, 0.8386, 0.0613]], "relaxed_in": "r²SCAN", "starting_structure": "a calculated one from the Alexandria database"}, "values": {"sites": {"Na": {"Vzz_1e21_V_per_m2": -0.41, "asymmetry": 0.04, "Vzz_axis": "at 51° to its shortest bond (to S)", "isotope": "23Na", "quadrupole_coupling_size_MHz": 1.02, "highest_NQR_line_MHz": 0.511}, "Ni": {"Vzz_1e21_V_per_m2": 0.85, "asymmetry": 0.0, "isotope": "61Ni", "quadrupole_coupling_size_MHz": 3.32, "highest_NQR_line_MHz": 1.66}, "Rh": {"Vzz_1e21_V_per_m2": 3.32, "asymmetry": 0.81}, "S1": {"Vzz_1e21_V_per_m2": -2.86, "asymmetry": 0.0, "isotope": "33S", "quadrupole_coupling_size_MHz": 4.8, "highest_NQR_line_MHz": 2.4}, "S2": {"Vzz_1e21_V_per_m2": 4.49, "asymmetry": 0.93, "isotope": "33S", "quadrupole_coupling_size_MHz": 7.53, "highest_NQR_line_MHz": 4.28}}}, "ground_state": {"method": "r²SCAN", "program": "our DFT code", "energy_above_hull_meV_per_atom": 22, "magnetic_order": "none"}, "notes_on_the_results": {"notes": ["Among the atoms of Na, Vzz lies along 3 different directions.", "Where the asymmetry is near 1, Vzz's sign and axis say little.", "The remaining notes are on the crystal's structure and ground state.", "At its size, the gap in r²SCAN is typically 20 to 40% too narrow, by our tests, and can be under half the real one."]}, "run_times": {"this_property": ["Our DFT code, r²SCAN single point with electric field gradients (15 atoms, 162 k-points): 39 s on 4 vCPUs (Intel Xeon)."]}}